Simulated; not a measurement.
{"formula": "SiC", "crystal": "3C-SiC", "space_group": "F-43m", "property": "how much a point defect lowers the lattice thermal conductivity", "of": {"defect": "Sn on Si's site", "site": "4a (0, 0, 0)", "charge": 0, "unpaired_electrons": 0, "guest's_distance_from_that_site_in_r²SCAN_Å": 0.0, "masses_amu": {"Sn": 118.7, "Si": 28.1}, "1e20_per_cm3_as_percent_of_the_atoms": 0.1}, "series": ["Defects on Si's site in 3C-SiC, at a charge of 0, as scatterers of heat", "Sn on Si's site in 3C-SiC, at each charge, as a scatterer of heat", "Sn on Si's site in different crystals, at a charge of 0, as a scatterer of heat"], "method": {"programs": "VASP 6.6.1 for the forces, phono3py 4.13 for three-phonon scattering and the Boltzmann equation, FourPhonon 1.3 for four-phonon scattering, and our own scripts for the sum over the three lowest branches, isotope scattering (by Tamura's formula), relaxations, force constants and T-matrix", "steps": ["The defect's spin and starting structure were taken from a separate search of ours in VASP, among several structures. By that search's energies in r²SCAN, set against HSE06's band edges, this is its stable charge for Fermi levels from 0 to 2.23 eV above the valence-band top, in a gap of 2.23 eV.", "It was relaxed in r²SCAN in supercells of 64 and 216 sites, and from r²SCAN's structure in HSE06 and in PBEsol in 64, each at that method's own lattice constants. Since one k-point can distort a defect in the small supercell, r²SCAN relaxed it there with 4 symmetric ones, and the force that one alone then leaves was taken out of the other two methods' relaxations. Its distances and stretching constants are given for the large supercell in r²SCAN, and for the small one in the other two.", "In each of those, force constants were calculated for the guest and its first neighbours, and for any far-moved or spin-bearing atoms and their neighbours, by moves of ±0.02 Å, with symmetry used for equivalent atoms. In r²SCAN's small supercell that was done for the nearest 17 atoms, out to about the second neighbours, and every method takes the outer ones' part from there. HSE06 and PBEsol take the change from the small supercell to the large one from r²SCAN. Further out, to about 8 Å, the change in the force constants comes from the defect's strain and the pure crystal's third-order constants.", "Each phonon's rate of scattering is the T-matrix's, which holds to all orders for one defect in an endless crystal (after Mingo and others, 2010). It's averaged over the defect's orientations, multiplied by the concentration, and added to the phonon's other rates. A rate that is given for a frequency is a weighted mean over the phonons within about 12% of it, each scaled to it as the fourth power (or within about 20% and as the square, for the pure crystal's). So near a sharp resonance it can be far from the rate at that very frequency. Mass and bonds interfere, so their separate parts don't add up to the whole. A resonance here is a frequency at which one scattering channel's phase shift rises through an odd multiple of π/2, where that channel scatters as strongly as it can. It may be sharp or very broad, and is counted only if the shift goes on by at least 0.1π before it falls back. The shifts are found with the crystal's spectrum smoothed over about 0.2% of its highest frequency, so a resonance that needs a sharper feature of that spectrum, such as a flat band's edge, isn't counted. In 200 tests on coarser grids of frequencies and wavevectors, 96% gave the same result within 3%. In the others the lowest resonance moved by up to 60%, or was found on only one grid.", "The pure crystal was relaxed in each method, at 0 K and with no thermal expansion. HSE06's was relaxed in r²SCAN with the hybrid's change in the forces and stress added, as found in a supercell of 64 atoms.", "Its harmonic force constants come from moving each atom by ±0.02 Å, in r²SCAN in a supercell of 216 atoms. HSE06's and PBEsol's are those, plus the method's own difference from r²SCAN in 64 atoms. Each supercell has one k-point, away from Γ, and a cutoff of 420 eV. The dipoles' long-range part has VASP's Born charges in PBEsol, and the electronic permittivity in r²SCAN from our DFT code. It's multiplied by 1.02 in HSE06 and 0.92 in PBEsol, as fitted to their distant force constants.", "Its third- and fourth-order constants were fitted to the forces in small, randomly shaken supercells, in r²SCAN and in PBEsol. HSE06 has no fit of its own. It takes r²SCAN's, with the third order multiplied by 1.02, the ratio of the two methods' cubic forces in one shaken supercell.", "The conductivity is the lattice's alone, with three-phonon, four-phonon and natural isotope scattering, and is a mean over directions unless one is named. Relaxation times were summed over a mesh of 29,791 wavevectors, except in the three lowest branches, which our own script summed over 6,000 distinct ones that crowd towards Γ. There the three- and four-phonon rates are interpolated, with the three-phonon ones near Γ calculated on meshes two and four times as fine. For longer waves than were calculated, both are taken to fall as the square of the frequency. What the full solution of the Boltzmann equation adds to the relaxation times' result was taken from a mesh of 9,261 wavevectors, and the tunnelling between branches was added."], "known_error": "This method missed our pass mark against measurements at 300 K. For 11 impurities that give few free carriers, r²SCAN's added thermal resistivity is typically off by a factor of 1.6, either way, where the mark was 1.5. The worst three are off by 2.5 to 3, and the conductivity itself typically by 22%. Of 21 pairs of their samples that differ clearly, 15 are in the right order. A twelfth impurity gave no result. The change in the force constants is cut off beyond the nearest atoms, in every method alike. Against r²SCAN's own forces for a frozen sound wave, on ten dopants, that put the bonds' part of the scattering off by about 10% in the middle of the acoustic band, and by a typical factor of 1.5 (2.7 at worst) at the lowest frequencies tested, either way. Against published calculations of 12 defects, r²SCAN's added resistivity is within 40% for nine. For three shallow dopants it's about two to four times smaller than theirs, which we haven't explained."}, "results": {"r²SCAN": {"mean_conductivity_at_300_K_W_per_m_K": {"pure": 477, "1e17 per cm³": 473, "1e18 per cm³": 445, "1e19 per cm³": 353, "1e20 per cm³": 188, "1e21 per cm³": 55.3}, "defects_per_cm3_that_lower_it_by": {"a tenth": 1.8e+18, "half": 5.2e+19}, "with_1e20_defects_per_cm3": {"fall_at_300_K_percent": 61, "added_thermal_resistivity_at_300_K_m_K_per_kW": 3.2, "conductivity_at_300_K_with_part_of_the_scattering_W_per_m_K": {"the change of mass alone": 187, "the change of the bonds alone": 369}, "other_conductivities_W_per_m_K": {"at 200 K": {"pure": 921, "with_defects": 247}, "at 400 K": {"pure": 317, "with_defects": 152}, "at 600 K": {"pure": 190, "with_defects": 110}, "with boundaries that limit free paths to 20 nm, at 300 K": {"pure": 37.9, "with_defects": 31.0}, "with boundaries that limit free paths to 100 nm, at 300 K": {"pure": 115, "with_defects": 68.4}, "with boundaries that limit free paths to 1000 nm, at 300 K": {"pure": 282, "with_defects": 109}}, "below_which_half_of_the_heat_is_carried_by_relaxation_times_at_300_K": {"frequency_THz": {"pure": 5.7}, "free_path_nm": {"pure": 470}}, "mean_scattering_rates_of_phonons_at_300_K_per_ns": {"2 THz": {"by_the_defects": 1.0, "by_their_mass_alone": 0.89, "by_their_bonds_alone": 0.013, "in_the_pure_crystal": 1.9}, "3 THz": {"by_the_defects": 11, "by_their_mass_alone": 7.1, "by_their_bonds_alone": 0.084, "in_the_pure_crystal": 9.2}, "4 THz": {"by_the_defects": 140, "by_their_mass_alone": 52, "by_their_bonds_alone": 0.41, "in_the_pure_crystal": 8.1}, "6 THz": {"by_the_defects": 170, "by_their_mass_alone": 320, "by_their_bonds_alone": 5.4, "in_the_pure_crystal": 25}, "8 THz": {"by_the_defects": 71, "by_their_mass_alone": 82, "by_their_bonds_alone": 46, "in_the_pure_crystal": 28}, "12 THz": {"by_the_defects": 61, "by_their_mass_alone": 59, "by_their_bonds_alone": 22, "in_the_pure_crystal": 100}}}, "lowest_resonance": {"frequency_THz": 4.8}, "the_guest's_neighbours": [{"to": "4 C", "distance_Å": 2.09, "stretching_constant_eV_per_Å2": 12.3}], "Si's_neighbours_in_the_pure_crystal": [{"to": "4 C", "distance_Å": 1.89, "stretching_constant_eV_per_Å2": 10.0}], "principal_stiffnesses_against_moving_that_atom_alone_eV_per_Å2": {"Sn": [25.5, 25.5, 25.5], "Si in the pure crystal": [26.3, 26.3, 26.3]}}, "HSE06": {"mean_conductivity_at_300_K_W_per_m_K": {"pure": 517, "1e17 per cm³": 512, "1e18 per cm³": 479, "1e19 per cm³": 375, "1e20 per cm³": 195, "1e21 per cm³": 56.7}, "defects_per_cm3_that_lower_it_by": {"a tenth": 1.6e+18, "half": 4.7e+19}, "with_1e20_defects_per_cm3": {"fall_at_300_K_percent": 62, "added_thermal_resistivity_at_300_K_m_K_per_kW": 3.2, "conductivity_at_300_K_with_part_of_the_scattering_W_per_m_K": {"the change of mass alone": 195, "the change of the bonds alone": 396}, "other_conductivities_W_per_m_K": {"at 200 K": {"pure": 986, "with_defects": 253}, "at 400 K": {"pure": 344, "with_defects": 159}, "at 600 K": {"pure": 207, "with_defects": 116}, "with boundaries that limit free paths to 20 nm, at 300 K": {"pure": 39.1, "with_defects": 31.8}, "with boundaries that limit free paths to 100 nm, at 300 K": {"pure": 121, "with_defects": 71.1}, "with boundaries that limit free paths to 1000 nm, at 300 K": {"pure": 305, "with_defects": 114}}, "below_which_half_of_the_heat_is_carried_by_relaxation_times_at_300_K": {"frequency_THz": {"pure": 5.8}, "free_path_nm": {"pure": 510}}, "mean_scattering_rates_of_phonons_at_300_K_per_ns": {"2 THz": {"by_the_defects": 1.0, "by_their_mass_alone": 0.89, "by_their_bonds_alone": 0.013, "in_the_pure_crystal": 1.9}, "3 THz": {"by_the_defects": 11, "by_their_mass_alone": 7.1, "by_their_bonds_alone": 0.086, "in_the_pure_crystal": 8.5}, "4 THz": {"by_the_defects": 140, "by_their_mass_alone": 52, "by_their_bonds_alone": 0.42, "in_the_pure_crystal": 7.4}, "6 THz": {"by_the_defects": 170, "by_their_mass_alone": 320, "by_their_bonds_alone": 5.6, "in_the_pure_crystal": 22}, "8 THz": {"by_the_defects": 72, "by_their_mass_alone": 82, "by_their_bonds_alone": 46, "in_the_pure_crystal": 28}, "12 THz": {"by_the_defects": 62, "by_their_mass_alone": 59, "by_their_bonds_alone": 21, "in_the_pure_crystal": 91}}}, "lowest_resonance": {"frequency_THz": 4.8}, "the_guest's_neighbours": [{"to": "4 C", "distance_Å": 2.08, "stretching_constant_eV_per_Å2": 13.0}], "Si's_neighbours_in_the_pure_crystal": [{"to": "4 C", "distance_Å": 1.88, "stretching_constant_eV_per_Å2": 10.5}], "principal_stiffnesses_against_moving_that_atom_alone_eV_per_Å2": {"Sn": [26.0, 26.0, 26.0], "Si in the pure crystal": [27.0, 27.0, 27.0]}}, "PBEsol": {"mean_conductivity_at_300_K_W_per_m_K": {"pure": 463, "1e17 per cm³": 458, "1e18 per cm³": 428, "1e19 per cm³": 336, "1e20 per cm³": 177, "1e21 per cm³": 52.7}, "defects_per_cm3_that_lower_it_by": {"a tenth": 1.5e+18, "half": 4.8e+19}, "with_1e20_defects_per_cm3": {"fall_at_300_K_percent": 62, "added_thermal_resistivity_at_300_K_m_K_per_kW": 3.5, "conductivity_at_300_K_with_part_of_the_scattering_W_per_m_K": {"the change of mass alone": 177, "the change of the bonds alone": 359}, "other_conductivities_W_per_m_K": {"at 200 K": {"pure": 892, "with_defects": 235}, "at 400 K": {"pure": 306, "with_defects": 143}, "at 600 K": {"pure": 182, "with_defects": 103}, "with boundaries that limit free paths to 20 nm, at 300 K": {"pure": 37.5, "with_defects": 30.6}, "with boundaries that limit free paths to 100 nm, at 300 K": {"pure": 113, "with_defects": 67.5}, "with boundaries that limit free paths to 1000 nm, at 300 K": {"pure": 279, "with_defects": 107}}, "below_which_half_of_the_heat_is_carried_by_relaxation_times_at_300_K": {"frequency_THz": {"pure": 5.5}, "free_path_nm": {"pure": 510}}, "mean_scattering_rates_of_phonons_at_300_K_per_ns": {"2 THz": {"by_the_defects": 1.3, "by_their_mass_alone": 1.1, "by_their_bonds_alone": 0.015, "in_the_pure_crystal": 2.6}, "3 THz": {"by_the_defects": 14, "by_their_mass_alone": 8.9, "by_their_bonds_alone": 0.11, "in_the_pure_crystal": 8.7}, "4 THz": {"by_the_defects": 240, "by_their_mass_alone": 75, "by_their_bonds_alone": 0.54, "in_the_pure_crystal": 7.2}, "6 THz": {"by_the_defects": 120, "by_their_mass_alone": 230, "by_their_bonds_alone": 7.9, "in_the_pure_crystal": 25}, "8 THz": {"by_the_defects": 72, "by_their_mass_alone": 75, "by_their_bonds_alone": 50, "in_the_pure_crystal": 32}, "12 THz": {"by_the_defects": 63, "by_their_mass_alone": 62, "by_their_bonds_alone": 14, "in_the_pure_crystal": 100}}}, "lowest_resonance": {"frequency_THz": 4.6}, "the_guest's_neighbours": [{"to": "4 C", "distance_Å": 2.08, "stretching_constant_eV_per_Å2": 12.2}], "Si's_neighbours_in_the_pure_crystal": [{"to": "4 C", "distance_Å": 1.89, "stretching_constant_eV_per_Å2": 10.1}], "principal_stiffnesses_against_moving_that_atom_alone_eV_per_Å2": {"Sn": [24.0, 24.0, 24.0], "Si in the pure crystal": [25.2, 25.2, 25.2]}}}, "agreement": "At 300 K, 1e20 of these defects per cm³ lower the mean conductivity by 61% in r²SCAN, 62% in HSE06 and 62% in PBEsol. So the methods agree closely on the added resistivity, whose largest value is 1.09 times the smallest. Beside that of the Si that it replaces, the guest's mean stiffness is 3% lower in r²SCAN, 4% lower in HSE06 and 5% lower in PBEsol. In every method the change of mass alone scatters more than that of the bonds. The lowest resonance is at 4.8 THz in r²SCAN, 4.8 THz in HSE06 and 4.6 THz in PBEsol.", "structure": {"host": {"cell_in_Å": {"r²SCAN": {"a": 4.354}, "HSE06": {"a": 4.344}, "PBEsol": {"a": 4.358}}, "sites_in_r²SCAN": [["Si", "4a", 0.0, 0.0, 0.0], ["C", "4c", 0.25, 0.25, 0.25]], "starting_structure": "a measured one from the Crystallography Open Database"}, "the_guest's_place_in_r²SCAN_as_fractions_of_the_cell": [0.0, 0.0, 0.0], "nearby_atoms_in_r²SCAN_in_Å_from_the_guest_with_x_along_a_and_y_in_the_plane_of_a_and_b": [["Sn", 0.0, 0.0, 0.0], ["C", 1.21, 1.21, 1.21], ["C", -1.21, -1.21, 1.21], ["C", -1.21, 1.21, -1.21], ["C", 1.21, -1.21, -1.21], ["Si", 2.21, 2.21, 0.01], ["Si", -2.21, -2.21, 0.01], ["Si", -2.21, 0.01, -2.21], ["Si", -0.01, 2.21, -2.21], ["Si", 2.21, 0.01, 2.21], ["Si", -0.01, -2.21, 2.21], ["Si", 2.21, -2.21, -0.01], ["Si", 0.01, -2.21, -2.21], ["Si", 2.21, -0.01, -2.21], ["Si", -2.21, 2.21, -0.01], ["Si", -2.21, -0.01, 2.21], ["Si", 0.01, 2.21, 2.21]]}, "notes": {"on all the methods": ["These values are for this defect alone, spread at random, with no clusters or precipitates. The higher concentrations may be far more than the crystal can dissolve.", "Spin–orbit coupling is left out.", "In r²SCAN, the added resistivity at 1e20 per cm³ changes by 6.3% without the finest mesh of wavevectors, by relaxation times, and by 0.38% if the second neighbours' own force constants come from the strain alone.", "In the small supercell, one k-point leaves a force of up to 0.11 eV/Å in r²SCAN on the structure that was relaxed with several. So the defect feels its periodic images strongly there, and the other methods' differences from r²SCAN are less sure.", "The pure crystal's own force constants and scattering rates were calculated once beforehand, in 93 core-hours, which the runs below leave out."]}, "run_times": ["r²SCAN relaxation in VASP, 2 runs (64 to 216 atoms): 181 to 941 s each on 32 vCPUs (AMD EPYC, Intel Xeon).", "r²SCAN relaxation in VASP (64 atoms): 50 s on 16 vCPUs (AMD EPYC).", "r²SCAN force constants in VASP (64 atoms): 432 s on 16 vCPUs (Intel Xeon).", "the change in the force constants, and the supercell's stability, 4 runs: 2 to 3 s each on 4 vCPUs (AMD EPYC).", "r²SCAN force constants in VASP, 2 runs (216 atoms): 765 to 1,385 s each on 32 vCPUs (AMD EPYC, Intel Xeon).", "the T-matrix, and the Boltzmann equation in phono3py, 3 runs: 451 to 533 s each on 16 vCPUs (AMD EPYC, Intel Xeon).", "the scattering's phase shifts, for any resonances, 3 runs: 65 to 103 s each on 16 vCPUs (AMD EPYC).", "HSE06 relaxation in VASP (64 atoms): 200 s on 16 vCPUs (AMD EPYC).", "HSE06 force constants in VASP (64 atoms): 772 s on 16 vCPUs (AMD EPYC).", "PBEsol relaxation in VASP (64 atoms): 59 s on 16 vCPUs (AMD EPYC).", "PBEsol force constants in VASP (64 atoms): 187 s on 16 vCPUs (Intel Xeon)."]}